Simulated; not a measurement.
{"formula": "Tl3Ce3NpSe8", "space_group": "R-3m", "property": "refractive index and optical absorption", "method": {"name": "r²SCAN+rVV10 by independent particles, moved to HSE06's gap, without excitons, local fields, phonons or spin–orbit coupling", "program": "dft", "known_error": "We have no test on magnets, and in our tests on 54 other crystals with direct gaps over 1.2 eV, it missed the refractive index measured below the gap by 3% on average."}, "notes": ["Spin–orbit coupling, which is left out, splits a partly filled f shell, and may change the gap and this spectrum markedly.", "The onsets share the error of HSE06's gap. We have no test on such magnets, and in our tests on four magnetic dioxides of actinides HSE06 missed the measured gap by 0.3 eV on average.", "Coordinates of k are in the reciprocal axes of the conventional cell.", "The remaining notes are on the crystal's structure and ground state.", "r²SCAN leaves the 4f electron of trivalent Ce at the Fermi level, which can make an insulator a metal. A partly filled 4f shell has several states in r²SCAN, and a calculation can end in one that is up to 0.1 eV per atom above the lowest.", "A partly filled 5f shell has several states in r²SCAN, and a calculation can end in one that is up to 0.1 eV per atom above the lowest, with another gap and another ranking of the magnetic orders.", "The ground state's moments on neptunium are the spins alone, without the orbital moments that spin–orbit coupling brings. The real moments on neptunium, and their order, may be quite different, or they may vanish.", "r²SCAN puts the filled 5f levels of neptunium too high and the empty ones too low, so the real gap may be much wider than r²SCAN's.", "r²SCAN+rVV10 can choose the wrong magnetic order, or give one to a crystal that really has none."], "caution": "Some of these results are doubtful; see the notes after them.", "values": {"refractive_index_at_long_wavelengths": 2.48, "electronic_permittivity": 6.14, "refractive_index_at_589_nm": 2.47, "refractive_index_at_589_nm_by_polarisation": {"across c": 2.45, "along c": 2.5}, "birefringence_at_long_wavelengths": 0.129, "birefringence_at_589_nm": 0.051, "abbe_number": null, "onset_of_direct_absorption_at_1_per_μm_eV": 1.66, "onset_above_band_gap_eV": 0.27, "onset_of_direct_absorption_at_10_per_μm_eV": 1.73, "direct_absorption_at_589_nm_per_μm": 0.85, "efficiency_of_an_ideal_solar_cell_0.5_μm_thick_by_direct_absorption_percent": 15.1}, "structure": {"cell": {"a": 8.588, "c": 22.879}, "sites": [["Tl", "9d", 0.5, 0, 0.5], ["Ce", "9e", 0.5, 0, 0], ["Np", "3a", 0, 0, 0], ["Se", "6c", 0, 0, 0.2625], ["Se", "18h", 0.1599, 0.8401, 0.0686]], "relaxed_in": "r²SCAN+rVV10", "starting_structure": "a calculated one from the Alexandria database"}, "ground_state": {"method": "r²SCAN+rVV10", "program": "dft", "energy_above_hull_meV_per_atom": null, "magnetic_order": "ferromagnetic", "kind_of_order_is_decided_in_this_method": false}, "notes_on_the_results": {"notes": ["Every transition is moved up by 1.50 eV, which makes the least direct gap 1.66 eV, as in HSE06. The band gap in HSE06 is 1.39 eV, and without a phonon or the flip of a spin nothing is absorbed between the two.", "The transition across r²SCAN+rVV10's least direct gap, at the zone-boundary point k = (0.5, 0, 0.5), is forbidden or nearly so: its Kane energy 2|p|²/m is under 0.01 eV. The first transition at that point whose mean Kane energy is 1 eV or more lies 2.70 eV higher. But absorption is strong just above that gap, so the transition across the least direct gap doesn't describe the edge.", "The polarisations' onsets lie close together: their spread, from where one reaches 1 per μm to where all do, is 0.07 eV.", "Up to 9 eV, the mean ε₂, smoothed by 0.1 eV, has peaks of 2.6 at 1.8 eV and 12 at 6.1 eV.", "Light of 589 nm lies above the direct gap, so the index there is the real part of a complex one, which we haven't tested and which can change fast with the wavelength. The mean index rises by 0.6714 from 656 to 486 nm, for an Abbe number of 2.2, which doesn't count, since the crystal absorbs at or near those wavelengths.", "The mean indices, the absorption, its onsets and the efficiency are from n and k averaged over the three principal polarisations, whose permittivities are the eigenvalues of the complex tensor. The electronic permittivity is the mean of those eigenvalues in the static limit, and so needn't be the mean index squared. At 589 nm the three polarisations have indices of 2.45, 2.45 and 2.50, and coefficients 4πk/λ of 1.2, 1.2 and 0.08 per μm. Where the polarisations differ much, a real film or powder can be far from their mean, depending on its grains' size and orientation.", "Sunlight (AM1.5G) offers 33.4 mA/cm² above the band gap of 1.39 eV, of which a film 500 nm thick on a mirror, with no reflection at its front, absorbs 15.3 by direct transitions. With only the radiative loss of a perfect absorber with that gap, a film's efficiency would be 15.1%. That is as uncertain as the absorption near the edge.", "The shift exceeds the gap that it corrects, so the strength of the absorption near the edge is uncertain. Where that absorption is strong, the index is uncertain too, even at long wavelengths. A first run for the spectrum, which isn't listed, settled in another electronic state. It was repeated from the ground state's saved density, and its time includes finding that density again. That density is from an SCF without the optical output, with a smearing of 0.05 eV, starting moments of up to 3.11 μB (the ground state's reach 3.11) and the setting mixing: {negative_modes: turned}. The listed iterations are the optical run's alone. The same happened to the run for the transitions at the least direct gap. In a magnet one shift for all transitions is crude, and those within an ion's own shell, which colour many such crystals, are missing. With Tl and Np, spin–orbit coupling could lower the edge by anything from almost nothing to about 1.2 eV, and no value from this spectrum is corrected for that. If p, d or f levels of Tl and Np form a band edge, spin–orbit coupling mixes them, which can brighten a weak or forbidden transition, though not one that parity forbids. r²SCAN+rVV10 misplaces the f levels of Ce and Np, so the transitions from or to them are unreliable."]}, "run_times": {"this_property": ["HSE06 single point with band energies, 2 runs (15 atoms, 16 k-points, bands at 2 k-points, spin-polarised): 7.3 to 7.7 min each on 16 vCPUs (Intel Xeon).", "PBEsol+U single point, 2 runs (15 atoms, 9 k-points, spin-polarised): 1.8 to 7.5 min each on 4 vCPUs (Intel Xeon).", "PBEsol+U search for the lowest filling of the orbitals (15 atoms, 9 k-points, spin-polarised, light settings): 5.5 min on 4 vCPUs (Intel Xeon).", "r²SCAN+rVV10 single point with independent-particle optics, 2 runs (15 atoms, 108 k-points, spin-polarised): 5.8 min (1 k-point for the optics, 69 empty bands) and 60 min (133 empty bands, k·p interpolation between the k-points) on 16 vCPUs (Intel Xeon).", "Together these used 22 vCPU-hours."]}}